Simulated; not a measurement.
{"formula": "Zr4Co3Ga16", "space_group": "P4/mmm", "property": "electric field gradients and quadrupole couplings", "method": {"name": "r²SCAN", "program": "dft", "known_error": "In our tests on 74 crystals, 83 quadrupole couplings of various elements lay typically 10% from the measured ones, and within 25% four times in five, though small ones can be far off."}, "notes": ["The gradients are for atoms at rest. Vzz is the tensor's principal value of largest size. A coupling is the size of eQVzz/h, for the isotope's tabulated quadrupole moment Q (Stone, IAEA, INDC(NDS)-0833, 2021). A site's number counts its element's sites in the structure's order.", "The remaining notes are on the crystal's structure and ground state.", "r²SCAN puts the magnetic metals Cr, Fe and Co too low in energy beside many of their compounds, so one that has been made can seem unstable, most of all where that element is among its competing phases."], "caution": "Some of these results are doubtful; see the notes after them.", "values": {"sites": {"Zr": {"Vzz_1e21_V_per_m2": 3.09, "asymmetry": 0.02, "isotope": "91Zr", "quadrupole_coupling_size_MHz": 13.1, "highest_NQR_line_MHz": 3.94}, "Co1": {"Vzz_1e21_V_per_m2": 0.51, "asymmetry": 0.0, "isotope": "59Co", "quadrupole_coupling_size_MHz": 5.18, "highest_NQR_line_MHz": 1.11}, "Co2": {"Vzz_1e21_V_per_m2": 0.58, "asymmetry": 0.57, "isotope": "59Co", "quadrupole_coupling_size_MHz": 5.86, "highest_NQR_line_MHz": 1.21}, "Ga1": {"Vzz_1e21_V_per_m2": -1.17, "asymmetry": 0.0, "Vzz_axis": "along c (towards a neighbouring Co)", "isotope": "69Ga", "quadrupole_coupling_size_MHz": 4.83, "highest_NQR_line_MHz": 2.41}, "Ga2": {"Vzz_1e21_V_per_m2": 5.84, "asymmetry": 0.0, "Vzz_axis": "along c", "isotope": "69Ga", "quadrupole_coupling_size_MHz": 24.2, "highest_NQR_line_MHz": 12.1}, "Ga3": {"Vzz_1e21_V_per_m2": 2.24, "asymmetry": 0.06, "Vzz_axis": "along c", "isotope": "69Ga", "quadrupole_coupling_size_MHz": 9.25, "highest_NQR_line_MHz": 4.63}, "Ga4": {"Vzz_1e21_V_per_m2": 12.0, "asymmetry": 0.44, "Vzz_axis": "at 87° to its shortest bond (to Co)", "isotope": "69Ga", "quadrupole_coupling_size_MHz": 49.7, "highest_NQR_line_MHz": 25.6}}}, "structure": {"cell": {"a": 5.843, "c": 10.703}, "sites": [["Zr", "4i", 0, 0.5, 0.194], ["Co", "1a", 0, 0, 0], ["Co", "2e", 0, 0.5, 0.5], ["Ga", "2g", 0, 0, 0.2187], ["Ga", "2h", 0.5, 0.5, 0.1981], ["Ga", "4j", 0.2797, 0.2797, 0], ["Ga", "8r", 0.2527, 0.2527, 0.3811]], "relaxed_in": "r²SCAN", "starting_structure": "a calculated one from the Alexandria database"}, "ground_state": {"method": "r²SCAN", "program": "dft", "energy_above_hull_meV_per_atom": 36, "magnetic_order": "none"}, "notes_on_the_results": {"notes": ["By Löwdin's projections, Ga2's p orbital along the axis of Vzz holds 0.63 electrons, and the two across it 0.77 each on average; Ga3's p orbital along the axis of Vzz holds 0.74 electrons, and the two across it 0.75 each on average; Ga4's p orbital along the axis of Vzz holds 0.57 electrons, and the two across it 0.80 each on average. These counts move charge from anions to cations, so they compare only between sites with like neighbours, and to about 0.03 electron. In our tests such counts followed large changes of a gradient, but not always those of about 10%.", "At Zr, Co1 and Co2, a coarser mesh of k-points may change the gradient by up to a quarter, or by 0.04 × 10²¹ V/m² where it is small."]}, "run_times": {"this_property": ["r²SCAN single point with electric field gradients, 2 runs (23 atoms): 28 s (294 k-points) and 56 s (512 k-points) on 16 vCPUs (Intel Xeon).", "r²SCAN single point (23 atoms, 294 k-points): 50 s on 16 vCPUs (Intel Xeon).", "Together these used 36 vCPU-minutes."]}}